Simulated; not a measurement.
{"formula": "PrErH2Cl4", "space_group": "P-6m2", "property": "point defect", "of": {"defect": "Pr vacancy"}, "method": {"name": "HSE06 supercell at one k-point, with the atoms held where r²SCAN+rVV10 left them after a search in PBEsol, and corrected for its size", "program": "VASP 6.6.1, with our DFT code for the band gap and the permittivities, and pydefect 0.10.1 for the correction"}, "notes": ["Charges from +1 to −3 were calculated, in a supercell of 56 atoms whose images lie 10.1 Å apart. There, at one mean-value k-point, away from Γ, VASP relaxed 34 defect structures with PBEsol, and then, with r²SCAN+rVV10, the best at each charge that the defect held. A relaxation stops, often at its first step in the second functional, once it is predicted to gain under 4 meV more in the first or 8 meV in the second, and that gain is counted. One that runs out of steps may have up to 50 meV left. The size correction (after Kumagai and Oba) uses a static permittivity of 3.8 to 8.7 by axis.", "Only the nearest neighbours are listed, so longer bonds may be left out.", "The remaining notes are on the crystal's structure and ground state.", "Pr and Er are calculated as trivalent, with their 4f electrons held in the core, so those moments and levels are left out. Their PAW files are pslibrary's, regenerated with an added f projector that was set by agreement with VASP.", "The gap in r²SCAN+rVV10 is usually too narrow, but the 4f levels that are left out, above all Pr's and Tb's, can really lie inside a wide gap, and make the real one narrower still."], "caution": "Some of these results are doubtful; see the notes after them.", "values": {"host_band_gap_eV": 5.0, "stable_charges": [1, -1, -3], "further_charges_may_be_stable": true, "transition_levels": [{"charges": "+1/-1", "above_valence_band_eV": 2.27, "below_conduction_band_eV": 2.72}, {"charges": "-1/-3", "above_valence_band_eV": 4.78, "below_conduction_band_eV": 0.22}]}, "structure": {"cell": {"a": 3.813, "c": 12.943}, "sites": [["Pr", "1a", 0, 0, 0], ["Er", "1b", 0, 0, 0.5], ["H", "1c", "1/3", "2/3", 0], ["H", "1f", "2/3", "1/3", 0.5], ["Cl", "2h", "1/3", "2/3", 0.3691], ["Cl", "2i", "2/3", "1/3", 0.1424]], "relaxed_in": "r²SCAN+rVV10", "starting_structure": "a calculated one from the Open Quantum Materials Database"}, "ground_state": {"method": "r²SCAN+rVV10", "program": "our DFT code", "energy_above_hull_meV_per_atom": 31, "magnetic_order_without_4f_moments": "none"}, "notes_on_the_results": {"notes": ["VASP then ran HSE06 on six of the defect's structures and on the perfect cell, with the atoms held. Those are the states that were stable in r²SCAN or might become so, and the hybrid hasn't tested any other charge. The valence-band top is the perfect cell's highest level, moved by r²SCAN's step from its k-point to the true top, and the gap of 5.0 eV is HSE06's by our DFT code. The 4f electrons of Pr and Er are held in the core, so any band edge, level or trapping that they would bring is left out.", "As the Fermi level rises through the gap, the defect's charge goes from +1 to −1, then −3. (+1/−1) lies 2.27 eV above the valence-band top and 2.72 eV below the conduction-band bottom. It takes more than one electron at once (negative U), and there the charge 0 lies 0.86 eV higher. (−1/−3) lies 4.78 eV above the valence-band top and 0.22 eV below the conduction-band bottom. It takes more than one electron at once (negative U), and there the charge −2 lies 0.75 eV higher.", "Counting from the valence-band top, the study from r²SCAN+rVV10's energies, in the same gap, has (+1/−1) at 2.20 eV; (−1/−3) at 4.62 eV.", "At a charge of −3, its 3 nearest H (at first 2.20 Å away) move by under 0.05 Å on average. At a charge of −1, one H atom nearby moves 3.3 Å, into the empty site, and then has 1 H at 0.79 Å. At a charge of +1, one H atom nearby moves 3.5 Å, into the empty site, and then has 1 H at 0.78 Å, while one other H atom moves 3.5 Å, and 4 atoms have between them formed 1 H–H bond of 0.78 Å and 1 Cl–H bond of 1.47 Å.", "At a charge of −1 or above, the vacancy's holes can bond the anions around it in many ways. So further starting structures brought those anions together, or moved one towards the empty site. The most promising new structures, if any, were also relaxed in r²SCAN+rVV10, and count where it finds them clearly lower. A still lower one isn't ruled out. That near the conduction-band bottom, and at so high a charge, (−1/−3) may not lie in the gap at all, given the error of the correction for the cell's size. Not every starting structure settled in the search for a distortion that traps a hole at a charge of −3, so a lower state at a charge of −2 may have been missed.", "The study in r²SCAN has these doubts, which the hybrid hasn't tested. With the Fermi level at the valence-band top, Er on Pr's site and a distant vacancy of Er together cost 1.8 eV less, so there this vacancy may turn into such a pair.", "HSE06 often makes so wide a gap too narrow, by a few tenths of an eV or, in the widest, by over 2 eV, so levels may lie further from one edge or both than is given, and one just inside the true gap may be missed."], "on_the_method": {"known_error": "This sort of defect wasn't checked systematically, but donors' levels deeper than 0.1 eV were 0.3 eV from measured ones on average, and anion vacancies' 0.5 eV."}}, "run_times": {"this_property": ["Our DFT code, r²SCAN single point, 2 runs (8 atoms): 4 s (72 k-points) and 5 s (300 k-points) on 4 vCPUs (AMD EPYC).", "Our DFT code, r²SCAN single point with band energies, 3 runs (8 atoms): from 8 s (72 k-points, bands at 8 k-points) to 15 s (72 k-points, bands at 64 k-points) on 4 vCPUs (Intel Xeon), summing to 31 s.", "Our DFT code, HSE06 single point with band energies (8 atoms, 50 k-points, bands at 1 k-point): 13 s on 16 vCPUs (AMD EPYC).", "Our DFT code, r²SCAN DFPT Γ-point phonons, permittivity and Born charges with their ground state (8 atoms, 72 k-points, 72-point k-mesh for the field's response in a reduced basis, 200-point k-mesh for the sum of the electric susceptibility): 1.7 min on 4 vCPUs (AMD EPYC).", "pydefect, finite-size charge corrections, 55 runs: 2 to 4 s each on 4 vCPUs, summing to 2.1 min.", "Its runs, timed or not, include those on the perfect crystal, and the semilocal search for the defect's structures."]}}